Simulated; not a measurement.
{"formula": "Sc3InGa2", "space_group": "P4/mmm", "property": "orbital make-up of the electronic states", "method": {"name": "r²SCAN, with Löwdin's projections of the states", "program": "our DFT code", "known_error": "In our tests on 61 crystals, our DFT code and VASP agreed within 0.05 eV on a centre and 1 point on a share nine times in ten, but another choice of orbitals often changes a share by 10 to 60% of itself, and typically moves a centre by 0.1 eV, or by 0.3 for an early metal's d and 0.7 for a metal's p."}, "notes": ["Our DFT code projects the states on free atoms' orbitals, made orthogonal by Löwdin's method, and our own script averages over energy, so counts and shares are approximate.", "A shell's centre is the mean energy of the middle 80% of its filled states, over all its element's atoms, and its marks are the means around their 10% and 90% points. Its count includes its share of the bonds, so a formally empty shell has one too.", "Energies are from the Fermi level, and states are counted down to −17 eV. A shell may have gaps between its marks, so its centre is a mean and needn't be a level. Weight in a distant band can pull a mark far out, and the centre too.", "Densities of states are of both spins, and are converged to about 5%, except beside narrow peaks and in dips. Those at the Fermi level are averaged over about 0.1 eV, so beside a steep edge they take in its tail.", "The rest of the states lies in shells that aren't named, such as most elements' outer s, or in no orbital, as between the atoms. Most metals' empty p shells aren't projected on, so their neighbours' counts and shares take in part of that weight.", "The d shell of Sc is wide enough to take in part of the neighbours' states, so its weight in the filled states and at the Fermi level can be too high.", "These states are calculated without spin–orbit coupling, which would split In 5p."], "caution": "The crystal's structure or ground state is in some doubt; see the notes after the results.", "values": {"filled_shells": {"Sc 3d": {"electrons_per_atom": 1.9, "centre_eV": -1.7, "lower_mark_eV": -5.3, "upper_mark_eV": -0.3}, "In 5s": {"electrons_per_atom": 1.1, "centre_eV": -5.94, "lower_mark_eV": -8.2, "upper_mark_eV": -2.6}, "In 5p": {"electrons_per_atom": 2.4, "centre_eV": -2.65, "lower_mark_eV": -6.5, "upper_mark_eV": -0.7}, "Ga 4s": {"electrons_per_atom": 1.2, "centre_eV": -6.61, "lower_mark_eV": -8.5, "upper_mark_eV": -3.4}, "Ga 4p": {"electrons_per_atom": 2.4, "centre_eV": -2.57, "lower_mark_eV": -6.4, "upper_mark_eV": -0.8}}, "states_at_the_fermi_level_per_eV_per_atom": 0.56, "mean_states_per_eV_per_atom_in_ranges_from_the_fermi_level": {"−1.5 to 0 eV": 0.56, "−0.3 to 0 eV": 0.43, "0 to 0.3 eV": 0.64, "0 to 1.5 eV": 0.73}, "shares_at_the_fermi_level_percent": {"Sc 3d": 73, "Ga 4p": 11, "In 5p": 8, "Ga 4s": 2, "In 5s": 1, "the rest": 6}, "states_at_the_fermi_level_per_eV_per_atom_of_its_element": {"Sc 3d": 0.83, "In 5s": 0.019, "In 5p": 0.26, "Ga 4s": 0.033, "Ga 4p": 0.18}}, "structure": {"cell": {"a": 3.112, "c": 12.273}, "sites": [["Sc", "1a", 0, 0, 0], ["Sc", "2g", 0, 0, 0.3149], ["In", "1d", 0.5, 0.5, 0.5], ["Ga", "2h", 0.5, 0.5, 0.1592]], "relaxed_in": "r²SCAN", "starting_structure": "a calculated one from the Alexandria database"}, "ground_state": {"method": "r²SCAN", "program": "our DFT code", "energy_above_hull_meV_per_atom": 35, "magnetic_order": "antiferromagnetic", "kind_of_order_is_decided_in_this_method": false}, "notes_on_the_results": {"notes": ["Within 1.5 eV of the Fermi level the density of states, per eV and atom and averaged over about 0.1 eV, is highest (0.84) at +0.75 eV. Within 1.5 eV of the Fermi level it is lowest (0.37) at −0.25 eV.", "The remaining notes are on the crystal's structure and ground state.", "The magnetic order is undecided, since the lowest states are too close to rank with confidence. DFT often gives a metal weak moments that the real one lacks, so this one's may not be real."]}, "run_times": {"this_property": ["Our DFT code, r²SCAN single point with density of states (12 atoms, 363 k-points, 1,323-point k-mesh for the density of states, spin-polarised): 30 s on 16 vCPUs (AMD EPYC)."]}}